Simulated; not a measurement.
{"formula": "ZnSb2O3Cl2", "space_group": "Pnma", "property": "infrared spectrum", "method": {"name": "r²SCAN+rVV10, from the harmonic vibrations at Γ and the Born charges, with the response to a field in r²SCAN", "program": "dft", "known_error": "In our tests of r²SCAN on 200 measured infrared and Raman lines of 41 crystals, half of the frequencies were within 1.6% and nine in ten within 7%, soft ones worst, but no intensity was compared with a measurement."}, "notes": ["By symmetry, the optical modes are 15Ag + 9B1g + 15B2g + 9B3g, seen in Raman spectra alone; 14B1u + 8B2u + 14B3u, seen in infrared spectra alone; and 9Au, seen in neither.", "Only a few kinds of bond are examined in naming a mode's motion, so it may also stretch others.", "The lines are at their harmonic, transverse frequencies. Stability away from Γ wasn't calculated. Intensities are areas, averaged over directions and for a mole of the formula as it's written. A relative one has the largest as 100, and is null where symmetry forbids the line. Brackets give the direction of the field that is absorbed. Only the main shares of the kinetic energy are given.", "The values leave out spin–orbit coupling.", "The remaining notes are on the crystal's structure and ground state.", "The gap in r²SCAN+rVV10 is typically 20 to 30% too narrow, by our tests."], "caution": "Some of these results are doubtful; see the notes after them.", "structure": {"cell": {"a": 16.98, "b": 5.546, "c": 6.44}, "sites": [["Zn", "4c", 0.0902, 0.25, 0.0206], ["Sb", "4c", 0.2428, 0.25, 0.7542], ["Sb", "4c", 0.3854, 0.25, 0.1807], ["O", "4c", 0.2836, 0.25, 0.0373], ["O", "8d", 0.1591, 0.0167, 0.8542], ["Cl", "4c", 0.1222, 0.25, 0.3584], ["Cl", "4c", 0.4713, 0.25, 0.6328]], "relaxed_in": "r²SCAN+rVV10", "starting_structure": "a measured one from the Crystallography Open Database"}, "values": {"infrared_active_lines": 36, "strongest_line_cm-1": 545, "its_intensity_km_per_mol": 1310, "total_intensity_km_per_mol": 4617, "highest_polar_longitudinal_frequency_cm-1": 810, "lines": [{"frequency_cm-1": 5, "symmetry": "B3g", "relative_intensity": null, "raman_active": true, "kinetic_energy": "Sb 61%, Zn 28%"}, {"frequency_cm-1": 14, "symmetry": "Au", "relative_intensity": null, "raman_active": false, "kinetic_energy": "Cl 90%"}, {"frequency_cm-1": 21, "symmetry": "B2u (∥ b)", "relative_intensity": 13, "raman_active": false, "kinetic_energy": "Cl 76%, Zn 19%"}, {"frequency_cm-1": 25, "symmetry": "Ag", "relative_intensity": null, "raman_active": true, "kinetic_energy": "Sb 65%"}, {"frequency_cm-1": 49, "symmetry": "B1g", "relative_intensity": null, "raman_active": true, "kinetic_energy": "Zn 57%, Sb 31%"}, {"frequency_cm-1": 50, "symmetry": "Au", "relative_intensity": null, "raman_active": false, "kinetic_energy": "Zn 49%, Sb 35%"}, {"frequency_cm-1": 51, "symmetry": "B2g", "relative_intensity": null, "raman_active": true, "kinetic_energy": "Sb 68%, Cl 15%"}, {"frequency_cm-1": 60, "symmetry": "B1u (∥ c)", "relative_intensity": 0, "raman_active": false, "kinetic_energy": "Zn 36%, Cl 30%, Sb 28%"}, {"frequency_cm-1": 64, "symmetry": "B3u (∥ a)", "relative_intensity": 0, "raman_active": false, "kinetic_energy": "Cl 50%, Zn 34%"}, {"frequency_cm-1": 67, "symmetry": "B1g", "relative_intensity": null, "raman_active": true, "kinetic_energy": "Sb 66%"}, {"frequency_cm-1": 67, "symmetry": "Au", "relative_intensity": null, "raman_active": false, "kinetic_energy": "Sb 63%, O 15%"}, {"frequency_cm-1": 79, "symmetry": "B2u (∥ b)", "relative_intensity": 2, "raman_active": false, "kinetic_energy": "Sb 43%, Zn 26%, Cl 20%"}, {"frequency_cm-1": 79, "symmetry": "B3g", "relative_intensity": null, "raman_active": true, "kinetic_energy": "Cl 39%, Sb 33%, O 16%"}, {"frequency_cm-1": 82, "symmetry": "B2g", "relative_intensity": null, "raman_active": true, "kinetic_energy": "Cl 37%, Sb 33%, Zn 23%"}, {"frequency_cm-1": 83, "symmetry": "Ag", "relative_intensity": null, "raman_active": true, "kinetic_energy": "Cl 53%, Sb 35%"}, {"frequency_cm-1": 85, "symmetry": "B3g", "relative_intensity": null, "raman_active": true, "kinetic_energy": "Zn 45%, Cl 32%, Sb 16%"}, {"frequency_cm-1": 86, "symmetry": "B3u (∥ a)", "relative_intensity": 1, "raman_active": false, "kinetic_energy": "Cl 90%"}, {"frequency_cm-1": 88, "symmetry": "B1u (∥ c)", "relative_intensity": 2, "raman_active": false, "kinetic_energy": "Cl 66%, Sb 27%"}, {"frequency_cm-1": 92, "symmetry": "B1u (∥ c)", "relative_intensity": 1, "raman_active": false, "kinetic_energy": "Cl 60%, Sb 24%, Zn 15%"}, {"frequency_cm-1": 93, "symmetry": "B1g", "relative_intensity": null, "raman_active": true, "kinetic_energy": "Cl 83%"}, {"frequency_cm-1": 96, "symmetry": "Ag", "relative_intensity": null, "raman_active": true, "kinetic_energy": "Cl 41%, Sb 30%, Zn 21%"}, {"frequency_cm-1": 97, "symmetry": "B3u (∥ a)", "relative_intensity": 3, "raman_active": false, "kinetic_energy": "Sb 65%, Cl 26%"}, {"frequency_cm-1": 98, "symmetry": "B2g", "relative_intensity": null, "raman_active": true, "kinetic_energy": "Cl 59%, Sb 34%"}, {"frequency_cm-1": 101, "symmetry": "B2g", "relative_intensity": null, "raman_active": true, "kinetic_energy": "Cl 75%, Sb 21%"}, {"frequency_cm-1": 104, "symmetry": "Ag", "relative_intensity": null, "raman_active": true, "kinetic_energy": "Cl 89%"}, {"frequency_cm-1": 112, "symmetry": "B3u (∥ a)", "relative_intensity": 0, "raman_active": false, "kinetic_energy": "Sb 42%, Cl 25%, Zn 23%"}, {"frequency_cm-1": 113, "symmetry": "B2u (∥ b)", "relative_intensity": 0, "raman_active": false, "kinetic_energy": "Zn 31%, Cl 30%, O 26%"}, {"frequency_cm-1": 117, "symmetry": "Ag", "relative_intensity": null, "raman_active": true, "kinetic_energy": "Zn 41%, Cl 36%, Sb 21%"}, {"frequency_cm-1": 119, "symmetry": "B2g", "relative_intensity": null, "raman_active": true, "kinetic_energy": "Zn 39%, Sb 27%, Cl 25%"}, {"frequency_cm-1": 119, "symmetry": "B1u (∥ c)", "relative_intensity": 0, "raman_active": false, "kinetic_energy": "Sb 52%, Cl 26%, O 18%"}, {"frequency_cm-1": 126, "symmetry": "Au", "relative_intensity": null, "raman_active": false, "kinetic_energy": "Cl 80%"}, {"frequency_cm-1": 127, "symmetry": "B2g", "relative_intensity": null, "raman_active": true, "kinetic_energy": "Sb 36%, Zn 32%, Cl 27%"}, {"frequency_cm-1": 130, "symmetry": "Ag", "relative_intensity": null, "raman_active": true, "kinetic_energy": "Sb 65%, O 18%"}, {"frequency_cm-1": 131, "symmetry": "B3u (∥ a)", "relative_intensity": 3, "raman_active": false, "kinetic_energy": "Sb 39%, Cl 32%, Zn 22%"}, {"frequency_cm-1": 135, "symmetry": "B3g", "relative_intensity": null, "raman_active": true, "kinetic_energy": "Sb 38%, O 31%, Cl 26%"}, {"frequency_cm-1": 139, "symmetry": "B1u (∥ c)", "relative_intensity": 2, "raman_active": false, "kinetic_energy": "Cl 46%, Sb 37%"}, {"frequency_cm-1": 142, "symmetry": "B2u (∥ b)", "relative_intensity": 0, "raman_active": false, "kinetic_energy": "Cl 53%, Sb 31%, O 16%"}, {"frequency_cm-1": 156, "symmetry": "B1g", "relative_intensity": null, "raman_active": true, "kinetic_energy": "Sb 66%, O 28%"}, {"frequency_cm-1": 156, "symmetry": "B2g", "relative_intensity": null, "raman_active": true, "kinetic_energy": "Sb 72%, O 17%"}, {"frequency_cm-1": 157, "symmetry": "Ag", "relative_intensity": null, "raman_active": true, "kinetic_energy": "Sb 77%"}, {"frequency_cm-1": 157, "symmetry": "Au", "relative_intensity": null, "raman_active": false, "kinetic_energy": "Sb 66%, O 26%"}, {"frequency_cm-1": 157, "symmetry": "B3u (∥ a)", "relative_intensity": 0, "raman_active": false, "kinetic_energy": "Sb 68%, O 17%"}, {"frequency_cm-1": 160, "symmetry": "B1u (∥ c)", "relative_intensity": 0, "raman_active": false, "kinetic_energy": "Sb 80%"}, {"frequency_cm-1": 174, "symmetry": "B1g", "relative_intensity": null, "raman_active": true, "kinetic_energy": "O 51%, Cl 35%"}, {"frequency_cm-1": 180, "symmetry": "Au", "relative_intensity": null, "raman_active": false, "kinetic_energy": "O 78%"}, {"frequency_cm-1": 183, "symmetry": "B3g", "relative_intensity": null, "raman_active": true, "kinetic_energy": "Cl 94%"}, {"frequency_cm-1": 190, "symmetry": "B1g", "relative_intensity": null, "raman_active": true, "kinetic_energy": "Cl 72%, O 27%"}, {"frequency_cm-1": 203, "symmetry": "Ag", "relative_intensity": null, "raman_active": true, "kinetic_energy": "Sb 41%, Zn 33%, Cl 18%"}, {"frequency_cm-1": 208, "symmetry": "B2g", "relative_intensity": null, "raman_active": true, "kinetic_energy": "Sb 43%, Zn 28%, Cl 19%"}, {"frequency_cm-1": 208, "symmetry": "B1u (∥ c)", "relative_intensity": 1, "raman_active": false, "kinetic_energy": "Zn 41%, Sb 39%"}, {"frequency_cm-1": 211, "symmetry": "B3u (∥ a)", "relative_intensity": 0, "raman_active": false, "kinetic_energy": "Sb 47%, Zn 34%"}, {"frequency_cm-1": 228, "symmetry": "B2u (∥ b)", "relative_intensity": 14, "raman_active": false, "kinetic_energy": "O 79%, Sb 16%"}, {"frequency_cm-1": 229, "symmetry": "B3g", "relative_intensity": null, "raman_active": true, "kinetic_energy": "O 76%, Sb 15%"}, {"frequency_cm-1": 266, "symmetry": "B2u (∥ b)", "relative_intensity": 6, "raman_active": false, "kinetic_energy": "O 66%, Sb 25%"}, {"frequency_cm-1": 266, "symmetry": "B3g", "relative_intensity": null, "raman_active": true, "kinetic_energy": "O 66%, Sb 25%"}, {"frequency_cm-1": 267, "symmetry": "Ag", "relative_intensity": null, "raman_active": true, "kinetic_energy": "Cl 75%, Zn 21%"}, {"frequency_cm-1": 268, "symmetry": "B2g", "relative_intensity": null, "raman_active": true, "kinetic_energy": "Cl 74%, Zn 21%"}, {"frequency_cm-1": 276, "symmetry": "B1u (∥ c)", "relative_intensity": 15, "raman_active": false, "kinetic_energy": "Cl 76%, Zn 18%"}, {"frequency_cm-1": 277, "symmetry": "B3u (∥ a)", "relative_intensity": 0, "raman_active": false, "kinetic_energy": "Cl 78%, Zn 17%"}, {"frequency_cm-1": 284, "symmetry": "Au", "relative_intensity": null, "raman_active": false, "kinetic_energy": "O 74%, Sb 21%"}, {"frequency_cm-1": 284, "symmetry": "B1g", "relative_intensity": null, "raman_active": true, "kinetic_energy": "O 74%, Sb 21%"}, {"frequency_cm-1": 305, "symmetry": "B3u (∥ a)", "relative_intensity": 16, "raman_active": false, "kinetic_energy": "Cl 54%, Zn 42%"}, {"frequency_cm-1": 310, "symmetry": "Ag", "relative_intensity": null, "raman_active": true, "kinetic_energy": "Cl 47%, Zn 32%, O 18%"}, {"frequency_cm-1": 313, "symmetry": "B2g", "relative_intensity": null, "raman_active": true, "kinetic_energy": "Cl 59%, Zn 37%"}, {"frequency_cm-1": 326, "symmetry": "B1u (∥ c)", "relative_intensity": 6, "raman_active": false, "kinetic_energy": "Cl 57%, Zn 39%"}, {"frequency_cm-1": 329, "symmetry": "B1u (∥ c)", "relative_intensity": 0, "raman_active": false, "kinetic_energy": "O 76%, Sb 16%"}, {"frequency_cm-1": 331, "symmetry": "Ag", "relative_intensity": null, "raman_active": true, "kinetic_energy": "O 63%, Cl 15%"}, {"frequency_cm-1": 365, "symmetry": "B3u (∥ a)", "relative_intensity": 4, "raman_active": false, "kinetic_energy": "O 75%, Sb 19%"}, {"frequency_cm-1": 369, "symmetry": "B2g", "relative_intensity": null, "raman_active": true, "kinetic_energy": "O 72%, Sb 22%"}, {"frequency_cm-1": 383, "symmetry": "B3u (∥ a)", "relative_intensity": 2, "raman_active": false, "kinetic_energy": "O 73%, Sb 23%"}, {"frequency_cm-1": 386, "symmetry": "B2g", "relative_intensity": null, "raman_active": true, "kinetic_energy": "O 76%, Sb 21%"}, {"frequency_cm-1": 404, "symmetry": "Ag", "relative_intensity": null, "raman_active": true, "kinetic_energy": "O 75%, Sb 22%"}, {"frequency_cm-1": 404, "symmetry": "B1u (∥ c)", "relative_intensity": 11, "raman_active": false, "kinetic_energy": "O 74%, Sb 23%"}, {"frequency_cm-1": 447, "symmetry": "B3g", "relative_intensity": null, "raman_active": true, "kinetic_energy": "O 95%", "motion": "stretches Zn–O and Sb–O"}, {"frequency_cm-1": 447, "symmetry": "B2u (∥ b)", "relative_intensity": 1, "raman_active": false, "kinetic_energy": "O 96%", "motion": "stretches Zn–O and Sb–O"}, {"frequency_cm-1": 450, "symmetry": "B1g", "relative_intensity": null, "raman_active": true, "kinetic_energy": "O 95%", "motion": "stretches Zn–O and Sb–O"}, {"frequency_cm-1": 450, "symmetry": "Au", "relative_intensity": null, "raman_active": false, "kinetic_energy": "O 95%", "motion": "stretches Zn–O and Sb–O"}, {"frequency_cm-1": 519, "symmetry": "B3u (∥ a)", "relative_intensity": 31, "raman_active": false, "kinetic_energy": "O 87%", "motion": "stretches Sb–O and Zn–O"}, {"frequency_cm-1": 521, "symmetry": "Ag", "relative_intensity": null, "raman_active": true, "kinetic_energy": "O 91%", "motion": "stretches Zn–O and Sb–O"}, {"frequency_cm-1": 521, "symmetry": "B1u (∥ c)", "relative_intensity": 10, "raman_active": false, "kinetic_energy": "O 90%", "motion": "stretches Zn–O and Sb–O"}, {"frequency_cm-1": 543, "symmetry": "Au", "relative_intensity": null, "raman_active": false, "kinetic_energy": "O 95%", "motion": "stretches Sb–O"}, {"frequency_cm-1": 543, "symmetry": "B1g", "relative_intensity": null, "raman_active": true, "kinetic_energy": "O 95%", "motion": "stretches Sb–O"}, {"frequency_cm-1": 545, "symmetry": "B2u (∥ b)", "relative_intensity": 100, "raman_active": false, "kinetic_energy": "O 94%", "motion": "stretches Sb–O"}, {"frequency_cm-1": 546, "symmetry": "B3g", "relative_intensity": null, "raman_active": true, "kinetic_energy": "O 94%", "motion": "stretches Sb–O"}, {"frequency_cm-1": 551, "symmetry": "B2g", "relative_intensity": null, "raman_active": true, "kinetic_energy": "O 88%", "motion": "stretches Zn–O and Sb–O"}, {"frequency_cm-1": 637, "symmetry": "B1u (∥ c)", "relative_intensity": 52, "raman_active": false, "kinetic_energy": "O 96%", "motion": "stretches Sb–O"}, {"frequency_cm-1": 637, "symmetry": "Ag", "relative_intensity": null, "raman_active": true, "kinetic_energy": "O 96%", "motion": "stretches Sb–O"}, {"frequency_cm-1": 709, "symmetry": "B3u (∥ a)", "relative_intensity": 14, "raman_active": false, "kinetic_energy": "O 96%", "motion": "stretches Sb–O"}, {"frequency_cm-1": 718, "symmetry": "B2g", "relative_intensity": null, "raman_active": true, "kinetic_energy": "O 96%", "motion": "stretches Sb–O"}, {"frequency_cm-1": 778, "symmetry": "B3u (∥ a)", "relative_intensity": 26, "raman_active": false, "kinetic_energy": "O 95%", "motion": "stretches Sb–O"}, {"frequency_cm-1": 793, "symmetry": "Ag", "relative_intensity": null, "raman_active": true, "kinetic_energy": "O 95%", "motion": "stretches Sb–O"}, {"frequency_cm-1": 795, "symmetry": "B1u (∥ c)", "relative_intensity": 15, "raman_active": false, "kinetic_energy": "O 95%", "motion": "stretches Sb–O"}, {"frequency_cm-1": 802, "symmetry": "B2g", "relative_intensity": null, "raman_active": true, "kinetic_energy": "O 94%", "motion": "stretches Sb–O"}]}, "ground_state": {"method": "r²SCAN+rVV10", "program": "dft", "energy_above_hull_meV_per_atom": 0, "magnetic_order": "none"}, "notes_on_the_results": {"notes": ["The Born charges, as means over directions and each element's atoms, are 2.32 for Zn, 3.48 for Sb, −2.18 for O and −1.37 for Cl. A line's dipole needn't follow from the mean Born charges, since their principal values run from 2.69 to 4.07 for Sb, from −4.22 to −0.95 for O and from −2.03 to −0.87 for Cl.", "The polar mode at 21 cm⁻¹ is so soft that a small error in the forces would move it far.", "The lowest vibration at Γ, at 5 cm⁻¹, is too near zero to tell whether the crystal would distort."]}, "run_times": {"this_property": ["r²SCAN+rVV10 finite-difference Γ-point phonons with their ground state (32 atoms, 18 k-points): 2.8 min on 16 vCPUs (AMD EPYC).", "r²SCAN DFPT permittivity and Born charges with their ground state (32 atoms, 18 k-points, further k-points of its own for the field's response): 31 s on 16 vCPUs (AMD EPYC).", "Together these used 53 vCPU-minutes."]}}